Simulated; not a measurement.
{"formula": "Sc2BiSe", "space_group": "R-3m", "property": "electric field gradients and quadrupole couplings", "method": {"name": "r²SCAN", "program": "dft", "known_error": "In our tests on 74 crystals, 83 quadrupole couplings of various elements lay typically 10% from the measured ones, and within 25% four times in five, though small ones can be far off."}, "notes": ["The gradients are for atoms at rest. Vzz is the tensor's principal value of largest size. A coupling is the size of eQVzz/h, for the isotope's tabulated quadrupole moment Q (Stone, IAEA, INDC(NDS)-0833, 2021, and for Bi arXiv:2503.19488). The gradients are calculated with harder PAW data than usual, which can change the gradients at elements other than Bi by about a tenth.", "Spin–orbit coupling is left out, which can move the gradients at and beside Bi. In our tests it moved some heavy elements' by next to nothing, and Bi's in Bi₂Se₃ by over half."], "caution": "Some of these results are doubtful; see the notes after them.", "values": {"sites": {"Sc": {"Vzz_1e21_V_per_m2": -0.1, "asymmetry": 0.0, "isotope": "45Sc", "quadrupole_coupling_size_MHz": 0.518, "highest_NQR_line_MHz": 0.111}, "Bi": {"Vzz_1e21_V_per_m2": -3.93, "asymmetry": 0.0, "Vzz_axis": "along c", "isotope": "209Bi", "quadrupole_coupling_size_MHz": 40.1, "highest_NQR_line_MHz": 6.68}, "Se": {"Vzz_1e21_V_per_m2": -3.26, "asymmetry": 0.0}}}, "structure": {"cell": {"a": 4.028, "c": 20.115}, "sites": [["Sc", "6c", 0, 0, 0.242], ["Bi", "3a", 0, 0, 0], ["Se", "3b", 0, 0, 0.5]], "relaxed_in": "r²SCAN", "starting_structure": "a calculated one from the Alexandria database"}, "ground_state": {"method": "r²SCAN", "program": "dft", "energy_above_hull_meV_per_atom": 53, "magnetic_order": "none"}, "notes_on_the_results": {"notes": ["By Löwdin's projections, Bi's p orbital along the axis of Vzz holds 1.38 electrons, and the two across it 1.33 each on average. These counts move charge from anions to cations, so they compare only between sites with like neighbours, and to about 0.03 electron. In our tests an imbalance of under 0.2 electron followed the gradient poorly.", "At Sc and Se, a coarser mesh of k-points may change the gradient by up to a quarter, or by 0.04 × 10²¹ V/m² where it is small."]}, "run_times": {"this_property": ["r²SCAN single point with electric field gradients (4 atoms, 10,976 k-points, 800 eV cutoff): 37 s on 16 vCPUs (AMD EPYC).", "r²SCAN single point with electric field gradients (4 atoms, 4,000 k-points, 800 eV cutoff): 29 s on 4 vCPUs (AMD EPYC).", "r²SCAN single point (4 atoms, 2,704 k-points): 19 s on 4 vCPUs (AMD EPYC).", "Together these used 13 vCPU-minutes."]}}